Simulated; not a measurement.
{"formula": "ZnIrCl6", "space_group": "C2", "property": "one free layer's structure and bands, and the energy to peel it off the crystal", "method": {"name": "r²SCAN+rVV10", "program": "dft", "known_error": "Layers with moments or a Hubbard U are all but untested against measurement, and in our tests of r²SCAN+rVV10 on others its exfoliation energies lay within the wide scatter of measurements for three crystals and 35% under the one measurement for a fourth, and of gapless layers only graphene has been compared, whose work function it put 0.3 eV too low."}, "notes": ["The layer's values leave out spin–orbit coupling.", "The free layer keeps the order of spins that it has within the crystal, and no other was tried.", "Without a Hubbard U, r²SCAN can turn an insulating oxide or halide with moments into a metal, so the real layer may have a gap.", "The shortest contact between the crystal's layers is Cl–Cl.", "The layer was relaxed with about 14 Å of vacuum between its images, keeping its symmetry, and wasn't tested for distortions or unstable vibrations. Its cell is converged to about 0.3% by its stress, with any steps made between relaxations in fixed cells.", "The space group and the ground state are the bulk crystal's, as are the sizes of the errors in the later notes, though their warnings about the method hold for the layer too.", "The remaining notes are on the crystal's structure and ground state.", "Without a U, r²SCAN+rVV10 can turn an insulating oxide or halide with moments into a metal.", "The magnetic orders were compared without spin–orbit coupling, which is strong on Ir, and can change which is lowest.", "r²SCAN+rVV10 can give a metal moments that are too large, or that the real one lacks, and can choose the wrong order."], "caution": "The crystal's structure or ground state is in some doubt; see the notes after the results.", "values": {"exfoliation_energy_meV_per_Å2": 15.0, "exfoliation_energy_meV_per_atom": 60, "layer_band_gap_eV": 0.0, "layer_states_at_fermi_level_per_eV_per_atom": 0.8, "layer_gap_of_one_spin_eV": 2.99, "layer_work_function_eV": 7.05, "layer_magnetic_order": "ferromagnetic", "layer_net_moment_μB_per_formula_unit": 1.0, "layer_thickness_between_outermost_nuclei_Å": 2.66, "layer_strain_when_freed_percent": 0.2, "layer_spacing_in_the_crystal_Å": 5.62, "shortest_contact_between_layers_Å": 3.49}, "structure": {"free_layer": {"layer_group_in_its_standard_setting": "p312", "cell": {"a": 6.078, "b": 6.078, "gamma": 120.0}, "columns": ["element", "x", "y", "height_Å", "moment_within_its_sphere_μB"], "atoms": [["Zn", 0.3333, 0.6667, 0.0, 0.01], ["Ir", 0.0, 0.0, 0.0, 0.49], ["Cl", 0.0092, 0.6914, -1.329, 0.05], ["Cl", 0.3087, 0.3178, -1.329, 0.05], ["Cl", 0.6822, 0.9908, -1.329, 0.05], ["Cl", 0.0092, 0.3178, 1.329, 0.05], ["Cl", 0.3087, 0.9908, 1.329, 0.05], ["Cl", 0.6822, 0.6914, 1.329, 0.05]], "relaxed_in": "r²SCAN+rVV10"}, "bulk_crystal": {"cell": {"a": 6.066, "b": 10.506, "c": 5.975, "beta": 109.77}, "sites": [["Zn", "2a", 0, 0, 0], ["Ir", "2a", 0, 0.3322, 0], ["Cl", "4c", 0.2278, 0.1732, 0.2391], ["Cl", "4c", 0.2365, 0.3363, 0.766], ["Cl", "4c", 0.2414, 0.4871, 0.2375]], "relaxed_in": "r²SCAN+rVV10", "starting_structure": "a calculated one from the Open Quantum Materials Database"}}, "ground_state": {"method": "r²SCAN+rVV10", "program": "dft", "energy_above_hull_meV_per_atom": 0, "magnetic_order": "ferromagnetic"}, "notes_on_the_results": {"notes": ["The layer is a half-metal, whose Fermi level lies in the gap of one spin.", "The remaining notes are on the crystal's structure and ground state.", "Spin–orbit coupling takes the ground state's density of states at the Fermi level from 0.59 to 0.36 per eV per atom. So large a change may come from a sharp peak, and is then unreliable."]}, "run_times": {"this_property": ["r²SCAN+rVV10 single point, 8 runs (8 atoms, spin-polarised): from 21 s to 2.1 min (both of those: 972 k-points) on 16 vCPUs, summing to 8.2 min.", "r²SCAN+rVV10 single point (8 atoms, 81 k-points, spin-polarised, cell with vacuum): 35 s on 4 vCPUs (Intel Xeon).", "r²SCAN+rVV10 relaxation in a fixed cell, 4 runs (8 atoms, 81 k-points, spin-polarised, cell with vacuum): from 14 s to 35 s (both of those: 4 steps) on 16 vCPUs, summing to 1.7 min.", "r²SCAN+rVV10 single point with band energies, 2 runs (8 atoms, 81 k-points, spin-polarised, cell with vacuum): 45 s (bands at 68 k-points) and 48 s (bands at 95 k-points) on 16 vCPUs (Intel Xeon).", "Together these used 3.1 vCPU-hours."]}}